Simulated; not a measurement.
{"formula": "Sr3Co2O5Cl2", "space_group": "Imm2", "property": "magnetic ordering temperature, exchange couplings and magnons", "method": {"name": "r²SCAN linear response, with a classical Monte Carlo", "program": "The DFT code and UppASD 6.0.2"}, "notes": ["The spins are turned slightly, with all the electrons free to relax, and the energy is mapped on E = −Σ J e·e over pairs of unit vectors, so a positive J favours parallel spins.", "The response leaves out the U with which the crystal was relaxed.", "The Curie–Weiss temperature is much rougher than an ordering temperature, and can have the wrong sign where couplings compete.", "A coupling's neighbours are the number of such pairs that an atom of its first site has, on average.", "With the same couplings, quantum spins S would have mean-field and Curie–Weiss temperatures (S + 1)/S times as large as these classical ones.", "The remaining notes are on the crystal's structure and ground state.", "In our tests on oxides, the gap in r²SCAN with a U missed measured ones by 0.5 eV on average, and was about as often too wide as too narrow.", "r²SCAN+U can choose the wrong magnetic order, or give one to a crystal that really has none.", "With a U, an order of the d orbitals can distort a crystal far more than it really does."], "caution": "Some of these results are doubtful; see the notes after them.", "structure": {"cell": {"a": 4.075, "b": 23.987, "c": 3.76}, "sites": [["Sr", "2a", 0, 0, 0], ["Sr", "4d", 0, 0.1552, 0.0044], ["Co", "4d", 0, 0.4218, 0.0071], ["O", "2b", 0, 0.5, 0.973], ["O", "4d", 0, 0.0847, 0.5039], ["O", "4d", 0, 0.4076, 0.4985], ["Cl", "4d", 0, 0.2961, 0.0031]], "relaxed_in": "r²SCAN+U (U = 2.3 eV on Co)", "starting_structure": "a measured one from the Crystallography Open Database"}, "values": {"neel_temperature_K": 477, "mean_field_temperature_K": 994, "curie_weiss_temperature_K": -885, "model_keeps_the_order": true, "magnon_bandwidth_meV": 151, "fastest_magnon_speed_km_per_s": 61, "mean_spins_with_what_they_induce_μB": {"Co": 3.43}, "chief_couplings": [{"pair": "Co–Co", "distance_Å": 3.76, "neighbours": 1, "spins": "opposed", "J_meV": -97.9}, {"pair": "Co–Co", "distance_Å": 3.76, "neighbours": 2, "spins": "opposed", "J_meV": -53.6}, {"pair": "Co–Co", "distance_Å": 4.07, "neighbours": 2, "spins": "opposed", "J_meV": -17.1}, {"pair": "Co–Co", "distance_Å": 5.31, "neighbours": 2, "spins": "parallel", "J_meV": -2.7}, {"pair": "Co–Co", "distance_Å": 5.54, "neighbours": 4, "spins": "parallel", "J_meV": 3.6}, {"pair": "Co–Co", "distance_Å": 5.54, "neighbours": 2, "spins": "parallel", "J_meV": 0.3}]}, "ground_state": {"method": "r²SCAN+U", "program": "dft", "energy_above_hull_meV_per_atom": null, "magnetic_order": "antiferromagnetic"}, "notes_on_the_results": {"notes": ["In this calculation it is an insulator.", "All of one atom's couplings add up to: Co +257 meV. In such a sum each counts as positive where it favours this order. The model fades them out between 7 and 14 Å, and each sum is of the faded ones, though the chief couplings are given whole. In the model, parallel spins lie 243 meV per spin above this order, with the structure held.", "This order isn't quite stable in the model, but cooling it in UppASD finds nothing that is lower by a thousandth of its energy.", "In one direction its order has next to no stiffness, since its layers or chains are hardly coupled or since couplings cancel, and a lone layer or chain of such spins never quite orders. So the Monte Carlo's figure is only an estimate: the temperature at which the order spreads across the finite sample that was simulated, or across one of its layers. Whether and where the real crystal orders would depend on its anisotropy and on quantum fluctuations, which are left out.", "The magnons are from linear spin-wave theory without anisotropy. The long waves' speed in the slowest direction couldn't be settled.", "The response is on a k-mesh of 96 points, with a smearing of 0.05 eV.", "The remaining notes are on the crystal's structure and ground state.", "The energy above the hull isn't given, since it didn't pass our checks.", "The crystal's relaxation began in space group I4/mmm with 12 atoms in the primitive cell, and didn't keep that symmetry."]}, "run_times": {"this_property": ["r²SCAN single point (24 atoms, 50 k-points, spin-polarised, light settings): 34 s on 16 vCPUs (AMD EPYC).", "r²SCAN single point with exchange couplings (24 atoms, 96 k-points, spin-polarised): 8.9 min on 16 vCPUs (Intel Xeon).", "UppASD, classical Heisenberg Monte Carlo temperature scan with the model's ground state and spin waves (4 spins and 258 couplings per cell, supercells of some thousands of spins): 3.9 min on 2 vCPUs (AMD EPYC).", "Together these used 2.7 vCPU-hours."]}}